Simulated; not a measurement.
{"formula": "TaN", "space_group": "I4_1md", "property": "lattice thermal conductivity", "of": {"temperature_K": 600}, "method": {"name": "the phonons' Boltzmann equation with three-phonon, four-phonon and isotope scattering, and wave-like tunnelling between branches, on forces from r²SCAN", "program": "The DFT code, phono3py 4.13 and FourPhonon 1.3, with our own scripts for the force constants", "known_error": "In our test of r²SCAN near 300 K on 44 crystals that are bonded in three dimensions, it lay typically 13% above single crystals' measured values and 50% above polycrystals', and one in ten was off by a factor of 2."}, "notes": ["The conductivity is a mean over directions, for the perfect lattice as it is at 0 K, whether or not that survives to this temperature.", "The force constants were fitted to the forces in 128 randomly displaced supercells, with Born charges found by perturbation theory with r²SCAN.", "The strongest bonds set the cubic forces' share, which says little of a loosely held atom.", "The carriers' medians are weighted by the heat that each mode carries, and that of the free path needn't be the product of the other two. These medians follow whichever modes still carry the heat, so more scattering can raise them.", "The carriers' speed along a direction is only its part that way, and the figures that name no direction are of the mean.", "Branches are counted from the lowest at each wavevector.", "The phonons' mesh has 3,610 wavevectors, and a listed mode's share of the heat is that of all its equivalent wavevectors together. The modes nearest Γ also stand for the longer waves that the mesh misses, so their shares, and those of the lowest frequencies, depend on the mesh. The four-phonon rates are sampled at random, so the lifetime and share of a mode that is scattered mostly that way can be far off.", "The grains' walls are taken to scatter every phonon. The values by axis within one grain include tunnelling.", "Wavevectors q are in the reciprocal axes of the conventional cell.", "The values leave out spin–orbit coupling.", "The remaining notes are on the crystal's structure and ground state.", "With spin–orbit coupling a gap in r²SCAN is usually too narrow, so it needn't be nearer the real one than the gap without."], "structure": {"cell": {"a": 2.901, "c": 10.239}, "sites": [["Ta", "4a", 0, 0, 0], ["N", "4a", 0, 0, 0.4185]], "relaxed_in": "r²SCAN", "starting_structure": "a calculated one from the Alexandria database"}, "values": {"conductivity_W_per_m_K": 180, "conductivity_by_axis_W_per_m_K": {"a": 220, "b": 220, "c": 110}, "isotopically_pure_conductivity_W_per_m_K": 180, "conductivity_in_100_nm_grains_W_per_m_K": 57, "conductivity_by_axis_within_one_100_nm_grain_W_per_m_K": {"a": 68, "b": 68, "c": 36}, "frequency_below_which_heat_is_carried_in_100_nm_grains_cm-1": {"50%": 170, "90%": 225}, "percent_of_heat_by_the_lowest_three_branches_in_100_nm_grains": 65, "lattice_thermal_diffusivity_mm2_per_s": 52, "isochoric_heat_capacity_MJ_per_m3_K": 3.54, "heat_carriers": {"median_free_path_nm": 240, "median_speed_km_per_s": 2.7, "median_lifetime_ps": 71, "percent_of_heat_capacity_that_carries_half_the_heat": 7.0}, "heat_carriers_along_the_best_direction": {"median_speed_km_per_s": 1.9, "median_lifetime_ps": 72, "percent_of_heat_capacity_that_carries_half_the_heat": 4.4}, "heat_carriers_along_the_worst_direction": {"median_speed_km_per_s": 2.1, "median_lifetime_ps": 68, "percent_of_heat_capacity_that_carries_half_the_heat": 2.5}, "frequency_below_which_heat_is_carried_cm-1": {"50%": 163, "90%": 212}, "percent_of_heat_by_frequency_cm-1": {"0 to 50": 2, "50 to 75": 2, "75 to 100": 4, "100 to 125": 9, "125 to 150": 23, "150 to 175": 23, "175 to 200": 21, "200 to 225": 11, "225 to 250": 4, "over 250": 1}, "percent_of_heat_by_branch": {"1": 18, "2": 30, "3": 24, "4": 15, "5": 11, "6": 3, "7 to 12": 1}, "modes_that_carry_the_most_heat": [{"branch": 3, "at": "q = (3/19, 1/19, 1/5)", "equivalent_wavevectors": 16, "frequency_cm-1": 134, "speed_km_per_s": 5.9, "lifetime_ps": 77, "percent_of_heat": 0.9}, {"branch": 3, "at": "q = (4/19, 1/19, 1/5)", "equivalent_wavevectors": 16, "frequency_cm-1": 166, "speed_km_per_s": 5.2, "lifetime_ps": 68, "percent_of_heat": 0.6}, {"branch": 3, "at": "q = (3/19, 2/19, 1/5)", "equivalent_wavevectors": 16, "frequency_cm-1": 144, "speed_km_per_s": 5.2, "lifetime_ps": 66, "percent_of_heat": 0.6}, {"branch": 3, "at": "q = (3/19, 0, 1/5)", "equivalent_wavevectors": 8, "frequency_cm-1": 130, "speed_km_per_s": 6.1, "lifetime_ps": 94, "percent_of_heat": 0.6}, {"branch": 3, "at": "q = (3/19, 1/19, 2/5)", "equivalent_wavevectors": 16, "frequency_cm-1": 146, "speed_km_per_s": 5.2, "lifetime_ps": 64, "percent_of_heat": 0.6}, {"branch": 3, "at": "q = (1/19, 0, 0)", "equivalent_wavevectors": 4, "frequency_cm-1": 43, "speed_km_per_s": 7.1, "lifetime_ps": 82, "percent_of_heat": 0.6}, {"branch": 3, "at": "q = (3/19, 1/19, 0)", "equivalent_wavevectors": 8, "frequency_cm-1": 129, "speed_km_per_s": 6.1, "lifetime_ps": 86, "percent_of_heat": 0.6}, {"branch": 3, "at": "q = (2/19, 1/19, 3/5)", "equivalent_wavevectors": 16, "frequency_cm-1": 147, "speed_km_per_s": 4.9, "lifetime_ps": 68, "percent_of_heat": 0.6}], "heat_capacity_weighted_anharmonic_linewidth_percent_of_frequency": 0.17, "cubic_forces_at_classical_thermal_displacements_percent_of_harmonic": 12, "four_phonon_percent_of_heat_carrying_phonons_scattering": 35, "tunnelling_percent_of_conductivity": 0}, "ground_state": {"method": "r²SCAN", "program": "dft", "energy_above_hull_meV_per_atom": 60, "magnetic_order": "none"}, "notes_on_the_results": {"notes": ["The conductivity would be 188% higher without four-phonon scattering, and 26% lower in the relaxation-time approximation. The rise without four-phonon scattering is more than those collisions' share suggests, partly since it rests on modes with little other scattering, which are sampled coarsely.", "By the fitted force constants, the lowest optical mode at Γ is 166 cm⁻¹, moving the atoms mostly perpendicular to c, with 98% of its kinetic energy on Ta; and the lowest mode of the waves that double the cell, at the zone-boundary point q = (0, 0, 1), is 114 cm⁻¹, moving the atoms mostly perpendicular to c, with 95% of its kinetic energy on Ta. A mode can be low because its atoms are heavy, so these shares needn't show which atom is held most loosely.", "A separate calculation of its harmonic spectrum, by frozen waves, found no imaginary mode at its own wavevectors.", "The remaining notes are on the crystal's structure and ground state.", "The crystal lies 60 meV per atom above another structure of this formula, a measured one (COD 2106407) in space group P-62m.", "At its size, the gap in r²SCAN is typically 20 to 40% too narrow, by our tests, and can be under half the real one."]}, "run_times": {"this_property": ["Drawing of randomly displaced supercells: 1 s on 4 vCPUs (Intel Xeon).", "r²SCAN single point, 126 runs: from 6 s (16 atoms, 3×3×3 k-mesh) to 21 s (32 atoms, 18 k-points) on 4 vCPUs (AMD EPYC), summing to 26 min.", "r²SCAN single point, 6 runs: from 9 s (28 atoms, 36 k-points) to 15 s (32 atoms, 60 k-points) on 16 vCPUs (AMD EPYC), summing to 70 s.", "r²SCAN DFPT permittivity and Born charges with their ground state (4 atoms, 512 k-points, 1,728-point k-mesh for the density and further k-points of its own for the field's response): 59 s on 4 vCPUs (AMD EPYC).", "phono3py and FourPhonon, phonon Boltzmann transport with three-phonon scattering and randomly sampled four-phonon processes, after a fit of force constants to given forces (4 atoms, 3,610 three-phonon q-points): 3.2 min on 16 vCPUs (Intel Xeon).", "Together these used 3.0 vCPU-hours."]}}